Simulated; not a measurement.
{"formula": "AgScS2", "space_group": "C2/m", "property": "band gap under pressure", "method": {"name": "r²SCAN, from cells of slightly less and more volume with the shape and atoms relaxed, at 0 K", "program": "dft", "known_error": "In our tests of r²SCAN on nine mostly stiff crystals without moments, the gap's dE/d ln V was on average 1.0 eV from the measured one and its dE/dP 7 meV per GPa, though a soft crystal's error per GPa can be many times that."}, "notes": ["The remaining notes are on the crystal's structure and ground state.", "r²SCAN puts Cu's and Ag's filled d levels too high, so such a compound's gap is typically 0.6 to 1.1 eV too narrow, and can close."], "caution": "Some of these results are doubtful; see the notes after them.", "structure": {"cell": {"a": 14.095, "b": 3.744, "c": 6.524, "beta": 101.1}, "sites": [["Ag", "4i", 0.0263, 0, 0.2338], ["Sc", "4i", 0.2538, 0, 0.2495], ["S", "4i", 0.1476, 0, 0.8785], ["S", "4i", 0.3521, 0, 0.6253]], "relaxed_in": "r²SCAN", "starting_structure": "a calculated one from the Alexandria database"}, "values": {"gap_slope_with_pressure_meV_per_GPa": -65.2, "gap_slope_with_log_volume_eV": 3.34, "least_direct_gap_slope_with_log_volume_eV": 0.52, "hydrostatic_bulk_modulus_GPa": 51.3}, "ground_state": {"method": "r²SCAN", "program": "dft", "energy_above_hull_meV_per_atom": 0, "band_gap_eV": 1.33, "magnetic_order": "none"}, "notes_on_the_results": {"notes": ["With 2% less and more volume (steps of 0.02 in ln V), and the shape and atoms relaxed, the pressure changes by +1.04 and −1.01 GPa, which is a bulk modulus of 51.3 GPa. Each 1% of volume changes a by 0.62%, b by 0.34% and c by 0.38%, and the angles too.", "The r²SCAN gap changes by −66 meV when squeezed and by +67 meV when stretched, so dE/d ln V is 3.34 eV and dE/dP is −65.2 meV per GPa.", "The least direct gap changes by −10 meV when squeezed and by +11 meV when stretched, so its dE/d ln V is 0.52 eV and its dE/dP is −10.2 meV per GPa.", "A slope of under 1 eV in the volume is within the method's error, so even its sign is unsure."]}, "run_times": {"this_property": ["r²SCAN relaxation in a fixed cell, 9 runs (8 atoms, 240 k-points): from 9 s (3 steps) to 15 s (4 steps) on 16 vCPUs, summing to 1.9 min.", "r²SCAN single point with band energies, 3 runs (8 atoms): from 15 s (72 k-points, bands at 56 k-points) to 17 s (60 k-points, bands at 75 k-points) on 4 vCPUs (AMD EPYC), summing to 48 s.", "Together these used 33 vCPU-minutes."]}}